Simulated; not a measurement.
{"formula": "Ca2Mg", "space_group": "Cmcm", "property": "orbital make-up of the electronic states", "method": {"name": "r²SCAN, with Löwdin's projections of the states", "program": "our DFT code", "known_error": "In our tests on 61 crystals, our DFT code and VASP agreed within 0.05 eV on a centre and 1 point on a share nine times in ten, but another choice of orbitals often changes a share by 10 to 60% of itself, and typically moves a centre by 0.1 eV, or by 0.3 for an early metal's d and 0.7 for a metal's p."}, "notes": ["Our DFT code projects the states on free atoms' orbitals, made orthogonal by Löwdin's method, and our own script averages over energy, so counts and shares are approximate.", "Densities of states are of both spins, and are converged to about 5%, except beside narrow peaks and in dips. Those at the Fermi level are averaged over about 0.1 eV, so beside a steep edge they take in its tail.", "The rest of the states lies in shells that aren't named, such as most elements' outer s, or in no orbital, as between the atoms. Most metals' empty p shells aren't projected on, so their neighbours' counts and shares take in part of that weight.", "The empty d shell of Ca is projected on for the shares, and not for the counts.", "The d shell of Ca is wide enough to take in part of the neighbours' states, so its weight at the Fermi level can be too high."], "caution": "The crystal's structure or ground state is in some doubt; see the notes after the results.", "values": {"states_at_the_fermi_level_per_eV_per_atom": 0.88, "mean_states_per_eV_per_atom_in_ranges_from_the_fermi_level": {"−1.5 to 0 eV": 0.67, "−0.3 to 0 eV": 0.92, "0 to 0.3 eV": 0.8, "0 to 1.5 eV": 0.87}, "shares_at_the_fermi_level_percent": {"Ca 3d": 62, "the rest": 38}, "states_at_the_fermi_level_per_eV_per_atom_of_its_element": {"Ca 3d": 0.81}}, "structure": {"cell": {"a": 3.984, "b": 18.115, "c": 5.871}, "sites": [["Ca", "4c", 0, 0.083, 0.25], ["Ca", "4c", 0, 0.7763, 0.25], ["Mg", "4c", 0, 0.4303, 0.25]], "relaxed_in": "r²SCAN", "starting_structure": "a calculated one from the Materials Project"}, "ground_state": {"method": "r²SCAN", "program": "our DFT code", "energy_above_hull_meV_per_atom": 43, "magnetic_order": "ferromagnetic", "kind_of_order_is_decided_in_this_method": false}, "notes_on_the_results": {"notes": ["This analysis names no shell of its elements.", "Within 1.5 eV of the Fermi level the density of states, per eV and atom and averaged over about 0.1 eV, is highest (0.99) at +0.55 eV. Within 1.5 eV of the Fermi level it is lowest (0.46) at −1.25 eV.", "The remaining notes are on the crystal's structure and ground state.", "Another structure of this formula, one from the Materials Project in space group I4/mmm, lies 25 meV per atom below the crystal.", "The magnetic order is undecided, since a rougher run with opposed spins, which are slight within the atomic spheres, ended near or below parallel spins and wasn't followed up. DFT often gives a metal weak moments that the real one lacks, so this one's may not be real."]}, "run_times": {"this_property": ["Our DFT code, r²SCAN single point with density of states, 2 runs (6 atoms, 486 k-points, 3,179-point k-mesh for the density of states, spin-polarised): 98 s to 1.7 min each on 16 vCPUs (Intel Xeon)."]}}